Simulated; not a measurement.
{"step": "CH3CH2CH* → CH3CH2C* + H*", "face": "NiSi(010)", "about": "Part of a network of reactions for the thermal atomic layer deposition of NiSi on itself. The slab was cut from the crystal at rev-vdW-DF2's lattice (a = 5.156, b = 3.364, c = 5.600 Å), and is 6.7 Å thick, with its lowest 40% of atoms held and Ni and Si outermost. In rev-vdW-DF2 its surface energy is 16% above that of the lowest face that was tried, (111), at chemical potentials midway between those of the film's equilibria with its two neighbouring solids. In rev-vdW-DF2's tests of this slab with Cl, CO and an adatom, a finer k-mesh than the energies' moved an energy of adsorption by up to 0.01 eV (0.9%), a wider cell (where the site was the same) by 0.05 eV (3.9%), and more held layers by 0.03 eV (2.3%), where the percentages are of those energies' mean size. Large adsorbates in the wide cell also shift the top atoms sideways, by up to 0.5 Å, which those tests don't cover. ", "method": "Plane-wave PAW DFT in our DFT code. rev-vdW-DF2 made the structures and vibrations, from starts that learned potentials proposed, and r²SCAN+rVV10, optB88-vdW and RPBE are single points on those structures. optB88-vdW is close kin to rev-vdW-DF2, so their agreement shows little, and RPBE has no dispersion, so it binds large fragments too weakly. A star marks what is adsorbed. Each fragment is alone in its cell on a clean face, where a film that grows is crowded and rough. Energies are electronic, with no zero-point energy unless they say so. The slab is Ni40Si40, with its lowest 32 atoms held, in a cell of 1.16 nm² by 25 Å, with a dipole correction. Its k-mesh is 2×2 shifted for structures and 3×3 shifted for energies, which are extrapolated from a Gaussian smearing of 0.2 eV. Each energy had a search for lower electronic states. rev-vdW-DF2's also tested for a magnet, and the other methods have spin only where it found one. Wavenumbers are with the slab held still, so by the reduced mass the stretch of a bond to one of its atoms is too low, by up to about half where that atom is much the lighter. Reactants and products are each at their lowest found, and apart, from runs that aren't among those timed here. Atoms count as bonded within 1.22 times the sum of their covalent radii plus 0.1 Å, and hollows of different stacking aren't told apart.", "search": "The learned potential PET-MAD began 18 scans and 40 guesses with the bonds half made, and refined the lowest, which it also tried at 24 other places. Another learned potential climbed from 32 copies of the lowest tops. DFT tried 2 of the lowest paths, and a lower one may exist. Moves between sites and conformers are taken to be faster than the step. One calculator jumped between all these structures, which is the likely cause of any warning on its trajectory's energy.", "known_errors": ["Against 15 barriers of small molecules on Ru, Rh, Ir and NiAl, derived from measurements (three are those of functionals that match molecular beams, one of them RPBE), the mean absolute error was 0.41 eV (46% of the mean size) in rev-vdW-DF2, 0.50 (55%) in r²SCAN+rVV10, 0.35 (39%) in optB88-vdW and 0.16 (18%) in RPBE. On average rev-vdW-DF2 put the 7 from the gas 0.56 eV (77%) too low, the 5 splittings on the surface 0.29 eV (31%) too low and the 3 recombinations 0.28 eV (22%) too high. In rev-vdW-DF2, 29 differences between them of over 0.2 eV (0.87 on average) were 58% off, and 86% had the right sign. So rev-vdW-DF2 missed our pass mark (0.2 eV and 25%, with differences under 50% off and 85% right in sign). RPBE met it. Trends between faces are barely tested. No measured case had a halogen, a precursor or a large ligand, or was on Mo or a silicide.", "A random 162 steps were searched again on PET-MAD alone, about three times as hard and from another seed. In rev-vdW-DF2 its top was over 0.1 eV lower (about 14% of a typical barrier) in 24, and that much higher in 11. Only 10 of the lower ones were converged saddles that lead to the products, and those were at most 0.5 eV lower.", "As a test of the program alone, VASP made r²SCAN+rVV10 single points on the same structures for 1099 steps of smaller fragments without spin. Its barriers differed from our DFT code's by a mean 0.004 eV (0.6% of their mean size), and by at most 0.03."], "outcome": "The top is a saddle that was converged on DFT's forces, with a negative curvature along its mode. DFT relaxations from its two sides gave the structures before and after it. Those could stop at 0.05 eV/Å, so either may be a shelf and no true minimum.", "top_above_the_reactants_eV": {"rev-vdW-DF2": 0.84, "r²SCAN+rVV10": 0.9, "optB88-vdW": 0.91, "RPBE": 0.89, "range": "0.07 eV, 8% of their mean size (0.07 eV without RPBE)"}, "reaction_energy_eV": {"rev-vdW-DF2": 0.23, "r²SCAN+rVV10": 0.16, "optB88-vdW": 0.24, "RPBE": 0.27, "range": "0.11 eV, 49% of their mean size (0.08 eV without RPBE)", "signs": "agree"}, "rates": {"about": "By transition-state theory, at kT/h over the highest in free energy of the top and the two sides, with no tunnelling, diffusion or count of equivalent paths. Where two fragments meet, a constant is per site, and is to be multiplied by both coverages. The adsorbate's atoms vibrate harmonically on a rigid slab, with imaginary modes and those under 50 cm⁻¹ raised to that, which understates the entropy of what is loosely bound.", "°C": [200, 300, 400], "forward": {"rev-vdW-DF2_zero_point_change_to_the_top_eV": -0.14, "rev-vdW-DF2_prefactor_over_the_top_at_300_°C_per_s": "6.7e+12", "log10_rate_constant_per_s": {"rev-vdW-DF2": [5.3, 6.7, 7.6], "r²SCAN+rVV10": [4.7, 6.1, 7.2], "optB88-vdW": [4.6, 6.1, 7.1], "RPBE": [4.7, 6.2, 7.2], "range": [0.7, 0.6, 0.5], "range_without_RPBE": [0.7, 0.6, 0.5]}}, "backward": {"rev-vdW-DF2_zero_point_change_to_the_top_eV": -0.04, "rev-vdW-DF2_prefactor_over_the_top_at_300_°C_per_s": "6.2e+12", "log10_rate_constant_per_s": {"rev-vdW-DF2": [6.8, 7.9, 8.6], "r²SCAN+rVV10": [5.4, 6.7, 7.7], "optB88-vdW": [6.1, 7.3, 8.1], "RPBE": [6.6, 7.7, 8.5], "range": [1.4, 1.2, 0.9], "range_without_RPBE": [1.4, 1.2, 0.9]}}}, "in_rev-vdW-DF2": {"apart": {"CH3CH2CH*": "C to 2 Si", "CH3CH2C*": "C to 1 Ni and 2 Si", "H*": "H to 1 Si"}, "along_the_path": {"before": {"eV_against_the_top_on_the_structures_mesh": -0.84, "parting_C1–H2_Å": 1.11, "bonded": "C to 2 Si"}, "top": {"eV_against_the_top_on_the_structures_mesh": 0.0, "parting_C1–H2_Å": 1.74, "bonded": "C to 1 Ni and 2 Si; H to 1 Ni"}, "after": {"eV_against_the_top_on_the_structures_mesh": -0.22, "parting_C1–H2_Å": 2.43, "bonded": "C to 1 Ni and 2 Si; H to 2 Ni"}}, "at_the_top": {"bonds_to_the_slab_Å": {"C1–Si(s)": [1.9, 1.92], "C1–Ni(s)": [2.18], "H2–Ni(s)": [1.56]}, "own_bonds_Å": {"C1–C3": 1.53, "C3–H4": 1.11, "C3–H5": 1.1, "C3–C6": 1.53, "C6–H7": 1.1, "C6–H8": 1.1, "C6–H9": 1.1}, "bader_charge_e": -1.4, "bader_charges_e": {"C1": -1.41, "H2": -0.07, "C3": 0.07, "H4": 0.0, "H5": -0.0, "C6": 0.02, "H7": -0.01, "H8": -0.0, "H9": -0.01}, "work_function_eV": {"clean": 5.01, "with_it": 4.68}, "d_band_centre_of_the_bonded_atoms_when_clean_eV": -1.77, "largest_move_of_a_slab_atom_Å": 0.21, "wavenumbers_cm-1": "911i 52 105 149 243 256 352 459 627 711 766 900 1036 1048 1065 1241 1287 1358 1418 1437 1439 1616 2900 2926 2928 2986 3010", "structure_Å": "C1 0.00 0.00 1.06; H2 1.20 1.25 0.83; C3 -0.01 0.06 2.59; H4 -0.99 -0.31 2.93; H5 0.05 1.12 2.91; C6 1.11 -0.74 3.26; H7 2.10 -0.37 2.94; H8 1.05 -0.66 4.35; H9 1.05 -1.80 2.99; Si(s) 0.39 -1.57 0.07; Si(s) -1.37 0.86 0.03; Ni(s) 1.89 0.14 -0.02"}}, "run_times": ["a search for a fragment's poses with the learned potential PET-MAD (89 atoms): 477 s on 16 vCPUs (AMD EPYC).", "a search for a step's saddles with the learned potential PET-MAD (89 atoms): 627 s on 16 vCPUs (Intel Xeon).", "rev-vdW-DF2 search for a saddle and its ends in our DFT code, with the learned potential PET-MAD choosing the steps (89 atoms): 1,606 s on 16 vCPUs (Intel Xeon).", "rev-vdW-DF2 relaxation of a slab in our DFT code (80 atoms): 40 s on 16 vCPUs (Intel Xeon).", "rev-vdW-DF2 single point on a slab in our DFT code, with a search for lower electronic states, 3 runs (80 to 89 atoms): 38 to 545 s each on 16 vCPUs (Intel Xeon).", "r²SCAN+rVV10 single point on a slab in our DFT code, with a search for lower electronic states, 2 runs (80 to 89 atoms): 148 to 477 s each on 16 vCPUs (AMD EPYC, Intel Xeon).", "optB88-vdW single point on a slab in our DFT code, with a search for lower electronic states, 2 runs (80 to 89 atoms): 35 to 128 s each on 16 vCPUs (AMD EPYC, Intel Xeon).", "RPBE single point on a slab in our DFT code, with a search for lower electronic states, 2 runs (80 to 89 atoms): 28 to 47 s each on 16 vCPUs (AMD EPYC).", "searches for saddles and their ends with a learned potential, and not DFT (89 atoms): 28 s on one shared H100.", "rev-vdW-DF2 force constants of an adsorbate by finite differences in our DFT code, 2 runs (89 atoms): 591 to 953 s each on 16 vCPUs (AMD EPYC, Intel Xeon)."]}